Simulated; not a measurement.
{"formula": "Cs2HfF6", "space_group": "P-3m1", "property": "the optical frequencies, with the atoms that move in each", "method": {"name": "lattice dynamics at Γ, starting from the crystal as relaxed in LAK", "program": "VASP 6.6.1", "run_in": "LAK", "as_run": ["VASP calculated the vibrations at Γ from displacements in LAK, for the relaxed crystal."], "in_general": "The harmonic frequencies at the zone centre of the primitive cell are calculated in the ground state's own method and magnetic order, for a metal or an insulator. They leave out the longitudinal shift, anharmonicity and the rest of the zone, so they can't show that a crystal is stable. Against 15 or more crystals' measurements, r²SCAN's and HSE06's highest frequency was typically 2 or 3% off, more if soft. Our DFT code gives the force constants, or VASP the forces on displaced atoms, from which our own scripts take them. The scripts impose the crystal's symmetry and the acoustic sum rule, and find the modes."}, "notes": ["VASP calculated the vibrations at Γ from displacements in LAK, for the relaxed crystal."], "structure": {"cell": {"a": 6.36, "c": 4.921}, "sites": [["Cs", "2d", "1/3", "2/3", 0.3043], ["Hf", "1a", 0, 0, 0], ["F", "6i", 0.1526, 0.8474, 0.7747]], "relaxed_in": "LAK", "starting_structure": "a measured one from the Crystallography Open Database"}, "values": {"lowest_optical_vibration_at_Γ_in_cm⁻¹": 65, "highest_vibration_at_Γ_without_the_longitudinal_shift_in_cm⁻¹": 592}, "notes_on_the_results": {"notes": ["Optical vibrations at Γ in cm⁻¹, each with the element that has the largest share of its kinetic energy: 65 (100% Cs), 71 (×2, 52% F), 78 (52% Cs), 79 (100% F), 85 (×2, 52% Cs), 89 (×2, 52% Cs), 141 (×2, 100% F), 159 (100% F), 163 (76% F), 201 (×2, 72% F), 235 (×2, 100% F), 246 (100% F), 472 (87% F), 479 (×2, 84% F), 484 (×2, 100% F), 592 (100% F). In a polar crystal these are the transverse frequencies.", "Each element's frequency in cm⁻¹, if one of its atoms moved in every primitive cell, all in step, with the other atoms held, as a root mean square over sites and directions: Cs 69, Hf 213 and F 311. The root mean square of all the frequencies at Γ, with the three acoustic ones as zero, is 265 cm⁻¹."]}, "run_times": {"this_calculation": ["VASP, LAK forces in one displaced cell for Γ phonons, 7 runs (9 atoms, 60 k-points): 64 s to 2.5 min each on 16 vCPUs, summing to 11 min."]}}